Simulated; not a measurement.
{"material": "amorphous SiO₂/largely crystalline HfO₂ with an oxide layer of 50% Nb and 50% W", "family": "dipole layers between amorphous silica and largely crystalline hafnia", "design": {"dopant": "W", "codopant": "Nb", "share": 50}, "added_cations_1e14_per_cm2": {"Nb": 3.63, "W": 3.63}, "method": "Learned potentials made this structure. NEP89 quenched the two films, and PET-MAD relaxed them, and then, with every mass set to 25 u, melted the middle of the stack at 5000 K, held it at 3200 K for 4.5 ps, cooled it to 1400 K in 9 ps and then to 100 K, and relaxed it. r²SCAN at 500 eV (PAW, Γ point, dipole correction) then relaxed it for up to 12 steps, towards 0.12 eV/Å. Atoms tagged 0 stayed where the potentials put them, and those tagged 2 moved as one body. The undoped stacks' and crystalline oxides' values were calculated beforehand in the DFT code, with the same PAW files. A threshold shift is the vacuum step of a blank, which is the same stack with a layer of HfO₂, less this stack's.", "check_against_measurements": "This method missed its check: for six elements, differences between mean shifts were 0.32 V off, where 0.25 was allowed and predicting no change gives 0.44. That supports a large change's direction, and not its size. The other quantities are unchecked. No measured shift was compared for Nb. No measured shift was compared for W.", "limits": "There is no silicon channel, gate metal or fixed charge, and the layer was put at the interface by hand. The potentials have no explicit long-range electrostatics. PET-MAD's energies favour large dipoles more than r²SCAN's do, so it probably exaggerates differences between layers. The slab's free faces can set its gap. The melt's height is fixed by an assumed volume for each oxide, which the added thickness mostly repeats.", "note": "This is one small glass. Its step scatters from glass to glass by 0.6 to 1.2 V, depending on the layer, so only the mean of many is a prediction. A state's shares are as the DFT code divides it among the atoms, and another division would give other shares.", "zero_of_the_shifts": "The blank only adds HfO₂ to HfO₂, which should shift nothing, yet its vacuum step lies 0.26 ± 0.05 V from that of the stack with no layer, for an unknown cause. So the zero of these shifts is unsure by about that much, and those from the blank were mostly more negative than the measured ones. This layer's mean shift is negative from the blank and positive from the stack with no layer, so the calculation doesn't show which way it moves a threshold.", "threshold_shift_of_all_cells_V": {"mean": -0.251, "standard_error": 0.067, "cells": 125, "mean_from_the_stack_with_no_layer": 0.015}, "r2SCAN": {"vacuum_step_hafnia_less_silica_eV": -2.233, "slab_gap_eV": 2.94, "highest_filled_state_shares": {"O": 0.95, "Si": 0.04, "Hf": 0.0, "Nb": 0.01, "W": 0.0}, "lowest_empty_state_shares": {"O": 0.36, "Si": 0.0, "Hf": 0.07, "Nb": 0.01, "W": 0.56}, "threshold_shift_V": 0.819, "largest_force_left_eV_per_angstrom": 0.116, "dopants": {"Nb": {"effective_coordination_number": 4.7, "oxygen_bond_angstrom": 1.922, "share_of_its_oxygens_on_Si": 0.26, "share_of_its_oxygens_on_Hf": 0.63}, "W": {"effective_coordination_number": 4.22, "oxygen_bond_angstrom": 1.811, "share_of_its_oxygens_on_Si": 0.06, "share_of_its_oxygens_on_Hf": 0.61}}, "Si_O_Si_bridges": 45, "oxygens_on_one_Si": 6, "O_O_bonds": 0}, "structure_from_the_learned_potentials": {"cell_angstrom": [10.5, 10.5, 30.0], "elements": "O O O O O Si Si O Si Si Si O Si Si O O O Si O Si Si O O Si Si Si O O O O O Si O O O O O O O O Si O O O Si O O O O O O O O Si O O O Si Si O Si Si Si O Si O Si O O O O O Hf O O O Hf O Hf O O O O O O O Hf O O O Hf Hf O O O O Hf O O O O O O Hf Hf O Hf O Hf O O Hf O O Hf Hf O O Hf O Hf O Hf O Hf O Hf O O Hf O Hf O O Hf O O O O O O O Hf Hf O O O O O O Nb Nb O O O O O O O Nb W O O O O O Nb O O O W W W O", "tags": "101011000000111100101101001100010011001110100001010111001011010010110110211222221212112212212221212111111112222111222112211211122212121221211211111111111111111111111111111111", "positions_angstrom": [[9.909, 7.381, 10.467], [6.463, 9.793, 5.127], [8.36, 5.879, 12.076], [7.145, 3.904, 5.508], [5.831, 4.982, 12.498], [9.27, 0.787, 8.859], [5.062, 9.721, 5.965], [4.737, 3.018, 6.051], [2.286, 0.317, 6.045], [1.471, 7.931, 7.314], [6.609, 5.971, 8.4], [3.157, 4.156, 7.781], [2.027, 5.947, 11.519], [9.653, 5.883, 11.035], [1.256, 8.237, 8.904], [3.226, 5.192, 12.253], [5.326, 6.929, 8.026], [5.747, 4.28, 6.243], [2.021, 7.454, 12.012], [3.699, 2.698, 7.241], [0.249, 8.755, 10.072], [4.764, 3.336, 10.935], [3.79, 0.089, 5.409], [4.422, 4.131, 12.323], [8.681, 3.822, 6.076], [6.807, 9.943, 8.394], [9.715, 9.883, 9.507], [6.197, 10.247, 11.727], [4.597, 8.189, 5.855], [6.177, 4.528, 7.794], [0.676, 4.201, 8.42], [3.973, 2.256, 10.007], [8.748, 3.639, 7.696], [8.982, 10.395, 5.188], [0.501, 5.346, 11.753], [6.704, 5.804, 10.005], [1.889, 9.407, 6.756], [8.011, 6.479, 7.68], [9.732, 2.164, 9.603], [7.618, 0.782, 8.846], [2.152, 4.267, 9.05], [4.516, 2.015, 8.46], [0.771, 6.059, 14.345], [9.978, 0.842, 7.404], [9.97, 1.032, 5.788], [5.452, 10.163, 7.504], [8.366, 7.775, 5.365], [2.464, 2.901, 9.906], [2.732, 6.909, 7.061], [0.955, 9.557, 11.29], [0.962, 0.732, 5.181], [2.362, 0.674, 13.53], [4.02, 0.879, 10.834], [4.697, 0.135, 12.118], [9.45, 2.54, 5.429], [2.49, 1.681, 6.918], [6.285, 7.523, 11.863], [7.912, 9.303, 5.706], [6.859, 8.894, 11.228], [6.711, 8.894, 9.625], [9.066, 6.73, 6.42], [6.757, 5.981, 11.618], [4.341, 6.862, 6.716], [4.889, 5.607, 5.811], [3.537, 1.663, 14.087], [9.337, 5.275, 5.738], [9.743, 3.657, 8.947], [10.445, 0.753, 19.315], [0.046, 7.358, 6.75], [2.318, 5.618, 9.921], [9.208, 4.771, 9.966], [7.828, 9.237, 7.34], [9.581, 9.432, 23.333], [9.309, 5.76, 21.232], [8.329, 6.728, 18.766], [0.194, 0.682, 23.053], [6.913, 7.681, 24.424], [5.761, 2.432, 24.863], [4.322, 2.43, 23.344], [2.953, 9.423, 24.806], [4.244, 5.89, 21.249], [0.509, 5.932, 24.869], [5.136, 6.307, 18.529], [5.762, 5.935, 24.863], [3.084, 7.561, 19.611], [9.456, 2.582, 21.288], [6.914, 4.182, 24.429], [2.952, 5.926, 24.817], [8.683, 3.749, 14.191], [0.195, 4.18, 23.056], [9.579, 2.432, 23.336], [1.833, 7.461, 20.96], [2.916, 0.68, 22.858], [5.442, 4.18, 23.047], [2.953, 2.422, 24.822], [2.157, 8.347, 14.564], [9.58, 5.932, 23.332], [4.136, 2.32, 21.229], [0.51, 2.429, 24.873], [0.076, 7.699, 19.859], [8.843, 9.358, 18.782], [0.341, 4.858, 18.673], [0.927, 9.011, 17.493], [5.021, 7.585, 20.122], [0.165, 4.133, 20.487], [5.405, 6.688, 15.831], [9.5, 5.623, 14.725], [5.443, 7.678, 23.038], [4.324, 5.928, 23.343], [2.919, 7.668, 22.857], [8.2, 2.435, 24.801], [7.371, 4.616, 20.911], [4.485, 9.623, 15.499], [3.42, 3.798, 18.533], [1.662, 7.677, 24.442], [1.66, 4.177, 24.449], [8.169, 4.182, 22.844], [7.464, 1.271, 19.427], [6.983, 3.074, 18.12], [8.169, 0.686, 22.844], [6.91, 0.682, 24.427], [6.752, 8.871, 20.114], [3.037, 0.601, 20.708], [8.201, 9.432, 24.794], [3.344, 4.09, 20.582], [1.557, 9.64, 20.443], [8.901, 0.812, 20.627], [2.917, 4.169, 22.865], [0.511, 9.429, 24.87], [4.326, 9.428, 23.335], [6.75, 6.451, 20.86], [1.662, 0.678, 24.445], [4.194, 9.532, 21.177], [0.197, 7.682, 23.048], [8.422, 7.7, 20.536], [5.762, 9.432, 24.856], [8.201, 5.936, 24.796], [9.357, 9.448, 21.277], [8.172, 7.68, 22.841], [8.207, 1.937, 16.832], [4.926, 9.143, 18.399], [5.44, 0.682, 23.042], [6.776, 10.042, 18.424], [1.611, 7.055, 15.933], [2.752, 5.362, 16.228], [3.126, 1.055, 18.717], [1.628, 5.47, 20.942], [1.688, 2.86, 20.59], [10.363, 1.507, 14.977], [5.636, 1.381, 17.779], [9.265, 5.466, 17.859], [4.445, 5.503, 16.986], [4.885, 0.965, 13.485], [8.502, 7.387, 14.415], [3.412, 1.89, 15.732], [8.537, 4.004, 19.346], [3.34, 7.608, 16.975], [5.345, 3.784, 16.928], [8.358, 9.032, 11.888], [2.018, 9.233, 12.903], [9.294, 2.693, 15.556], [10.307, 4.04, 16.194], [7.873, 4.606, 16.922], [3.829, 9.299, 12.335], [3.835, 3.182, 13.514], [0.004, 9.418, 13.765], [3.943, 2.211, 17.519], [6.813, 8.945, 16.781], [7.942, 10.253, 14.508], [10.079, 6.612, 16.518], [0.203, 9.425, 19.017], [4.988, 8.433, 16.591], [8.804, 9.03, 13.689], [6.003, 3.752, 19.809]]}, "structure_after_r2SCAN": {"cell_angstrom": [10.5, 10.5, 30.0], "elements": "O O O O O Si Si O Si Si Si O Si Si O O O Si O Si Si O O Si Si Si O O O O O Si O O O O O O O O Si O O O Si O O O O O O O O Si O O O Si Si O Si Si Si O Si O Si O O O O O Hf O O O Hf O Hf O O O O O O O Hf O O O Hf Hf O O O O Hf O O O O O O Hf Hf O Hf O Hf O O Hf O O Hf Hf O O Hf O Hf O Hf O Hf O Hf O O Hf O Hf O O Hf O O O O O O O Hf Hf O O O O O O Nb Nb O O O O O O O Nb W O O O O O Nb O O O W W W O", "tags": "101011000000111100101101001100010011001110100001010111001011010010110110211222221212112212212221212111111112222111222112211211122212121221211211111111111111111111111111111111", "positions_angstrom": [[9.933, 7.404, 10.459], [6.463, 9.793, 5.127], [8.411, 5.902, 12.073], [7.145, 3.904, 5.508], [5.876, 5.015, 12.485], [9.268, 0.793, 8.856], [5.062, 9.721, 5.965], [4.737, 3.018, 6.051], [2.286, 0.317, 6.045], [1.471, 7.931, 7.314], [6.609, 5.971, 8.4], [3.157, 4.156, 7.781], [2.048, 5.981, 11.495], [9.684, 5.902, 11.001], [1.273, 8.235, 8.898], [3.273, 5.254, 12.221], [5.326, 6.929, 8.026], [5.747, 4.28, 6.243], [2.02, 7.492, 11.96], [3.699, 2.698, 7.241], [0.27, 8.779, 10.047], [4.789, 3.407, 10.879], [3.79, 0.089, 5.409], [4.463, 4.186, 12.275], [8.681, 3.822, 6.076], [6.807, 9.943, 8.394], [9.717, 9.887, 9.492], [6.264, 10.286, 11.719], [4.597, 8.189, 5.855], [6.177, 4.528, 7.794], [0.676, 4.201, 8.42], [3.993, 2.289, 10.0], [8.748, 3.639, 7.696], [8.982, 10.395, 5.188], [0.519, 5.367, 11.745], [6.732, 5.839, 10.008], [1.889, 9.407, 6.756], [8.011, 6.479, 7.68], [9.736, 2.167, 9.605], [7.617, 0.785, 8.844], [2.153, 4.267, 9.046], [4.516, 2.015, 8.46], [0.935, 6.056, 14.229], [9.978, 0.842, 7.404], [9.97, 1.032, 5.788], [5.452, 10.163, 7.504], [8.366, 7.775, 5.365], [2.474, 2.912, 9.915], [2.732, 6.909, 7.061], [1.018, 9.609, 11.22], [0.962, 0.732, 5.181], [2.432, 0.723, 13.438], [4.075, 0.93, 10.842], [4.76, 0.162, 12.101], [9.45, 2.54, 5.429], [2.49, 1.681, 6.918], [6.36, 7.56, 11.889], [7.912, 9.303, 5.706], [6.91, 8.926, 11.222], [6.719, 8.896, 9.626], [9.066, 6.73, 6.42], [6.803, 6.018, 11.615], [4.341, 6.862, 6.716], [4.889, 5.607, 5.811], [3.596, 1.703, 14.011], [9.337, 5.275, 5.738], [9.744, 3.654, 8.942], [10.568, 0.794, 19.216], [0.046, 7.358, 6.75], [2.313, 5.625, 9.904], [9.221, 4.781, 9.958], [7.828, 9.237, 7.34], [9.676, 9.479, 23.192], [9.422, 5.795, 21.09], [8.472, 6.749, 18.611], [0.288, 0.73, 22.913], [7.007, 7.729, 24.284], [5.856, 2.479, 24.723], [4.416, 2.477, 23.203], [3.048, 9.471, 24.665], [4.337, 5.935, 21.102], [0.604, 5.98, 24.729], [5.278, 6.329, 18.38], [5.856, 5.983, 24.723], [3.197, 7.618, 19.464], [9.528, 2.643, 21.143], [7.008, 4.23, 24.289], [3.046, 5.974, 24.677], [8.79, 3.797, 14.012], [0.289, 4.228, 22.916], [9.673, 2.48, 23.195], [1.962, 7.501, 20.821], [3.011, 0.728, 22.718], [5.536, 4.227, 22.907], [3.047, 2.47, 24.682], [2.216, 8.399, 14.491], [9.674, 5.98, 23.192], [4.223, 2.37, 21.099], [0.604, 2.477, 24.732], [0.204, 7.735, 19.725], [8.975, 9.377, 18.608], [0.481, 4.918, 18.498], [1.078, 9.089, 17.396], [5.147, 7.598, 19.94], [0.262, 4.184, 20.305], [5.564, 6.626, 15.687], [9.636, 5.665, 14.527], [5.538, 7.726, 22.897], [4.419, 5.976, 23.202], [3.014, 7.715, 22.717], [8.295, 2.483, 24.661], [7.511, 4.627, 20.744], [4.671, 9.515, 15.275], [3.565, 3.835, 18.404], [1.756, 7.725, 24.302], [1.754, 4.224, 24.308], [8.264, 4.229, 22.704], [7.631, 1.279, 19.23], [7.138, 3.073, 17.951], [8.264, 0.734, 22.704], [7.005, 0.73, 24.286], [6.873, 8.888, 19.955], [3.142, 0.629, 20.575], [8.295, 9.48, 24.653], [3.423, 4.132, 20.442], [1.664, 9.67, 20.35], [9.003, 0.858, 20.502], [3.011, 4.217, 22.724], [0.605, 9.477, 24.73], [4.421, 9.476, 23.195], [6.871, 6.457, 20.702], [1.756, 0.725, 24.304], [4.312, 9.586, 21.042], [0.292, 7.73, 22.908], [8.539, 7.72, 20.377], [5.856, 9.479, 24.716], [8.296, 5.983, 24.656], [9.461, 9.488, 21.127], [8.266, 7.727, 22.701], [8.338, 1.949, 16.646], [5.058, 9.148, 18.215], [5.534, 0.729, 22.901], [6.9, 10.041, 18.251], [1.745, 7.046, 15.806], [2.897, 5.328, 16.068], [3.252, 1.076, 18.606], [1.726, 5.509, 20.787], [1.772, 2.908, 20.428], [10.5, 1.6, 14.771], [5.76, 1.375, 17.635], [9.397, 5.494, 17.671], [4.566, 5.484, 16.848], [4.959, 1.002, 13.463], [8.668, 7.462, 14.322], [3.484, 1.89, 15.655], [8.689, 4.04, 19.17], [3.495, 7.57, 16.826], [5.474, 3.76, 16.798], [8.43, 9.089, 11.836], [2.078, 9.29, 12.828], [9.402, 2.744, 15.374], [10.41, 4.1, 16.025], [7.997, 4.615, 16.752], [3.899, 9.316, 12.286], [3.888, 3.22, 13.452], [0.093, 9.535, 13.68], [4.074, 2.222, 17.408], [6.967, 8.898, 16.647], [8.027, 10.336, 14.459], [10.216, 6.662, 16.355], [0.312, 9.468, 18.905], [5.151, 8.376, 16.428], [8.898, 9.128, 13.627], [6.171, 3.729, 19.658]]}, "run_times": ["melt and quench of 2 cells with the learned potential PET-MAD, 64 runs (174 atoms): 2,181 to 5,642 s each on 4 vCPUs (AMD EPYC, Intel Xeon).", "r²SCAN relaxation, 128 runs (174 atoms): 111 to 949 s each on 16 vCPUs (AMD EPYC, Intel Xeon).", "HSE06 single point, 4 runs (174 atoms): 442 to 530 s each on 16 vCPUs (AMD EPYC)."]}